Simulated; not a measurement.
{"formula": "NbO2", "space_group": "Pbcn", "property": "lattice thermal conductivity", "of": {"temperature_K": 300}, "method": {"name": "harmonic phonons by finite displacements in r²SCAN", "program": "Our DFT code for the forces and phonopy 4.13 for the interpolation, with our own scripts for the force constants and sums", "known_error": "In our tests of r²SCAN, 11 of 136 crystals with a measured structure had an imaginary mode, and in 7 crystals whose lowest mode was at 20i to 73i cm⁻¹, VASP's lay within 9 cm⁻¹ of it."}, "notes": ["The electrons are smeared by 0.15 eV, which weakens any anomaly that comes from the Fermi surface.", "The k-points can move a metal's low modes far: in our tests a denser mesh raised one by half in one metal, and made a large imaginary one real in another.", "The spectrum is that of this magnetic state, and weak moments that the real metal lacks could hide an instability.", "Wavevectors q are in the reciprocal axes of the conventional cell.", "The remaining notes are on the crystal's structure and ground state.", "Without a U, r²SCAN can turn an insulating oxide or halide with moments into a metal.", "r²SCAN can give a metal moments that are too large, or that the real one lacks, and can choose the wrong order."], "caution": "Some of these results are doubtful; see the notes after them.", "values": {"conductivity_W_per_m_K": null}, "structure": {"cell": {"a": 4.81, "b": 5.726, "c": 5.14}, "sites": [["Nb", "4c", 0, 0.1377, 0.25], ["O", "8d", 0.233, 0.1365, 0.5901]], "relaxed_in": "r²SCAN", "starting_structure": "a calculated one from the Open Quantum Materials Database"}, "ground_state": {"method": "r²SCAN", "program": "our DFT code", "energy_above_hull_meV_per_atom": 79, "magnetic_order": "ferromagnetic", "kind_of_order_is_decided_in_this_method": false}, "notes_on_the_results": {"notes": ["No conductivity was calculated, since the Boltzmann equation needs every phonon to be real.", "The imaginary modes weren't calculated again with more k-points, although too few can make one where the bands are steep.", "There are imaginary modes at 1 of the 8 wavevectors that were calculated. The lowest calculated mode is 65i cm⁻¹ at q = (0, 1/2, 0). It has 69% of its kinetic energy on Nb and 31% on O. O moves furthest. So in r²SCAN the crystal would distort at 0 K, but that functional can invent such a mode in a magnetic metal. In our test it gave a stable ferromagnet (hcp Co) a mode of about 250i cm⁻¹ in two codes, where PBEsol has a real one at 266 cm⁻¹.", "The remaining notes are on the crystal's structure and ground state.", "The crystal lies 79 meV per atom above another structure of this formula, one from the Materials Project in space group I4_1/a.", "In the search of magnetic orders, one start lost its moments as it relaxed, and ended about 36 meV per atom below the ground state that is given, in another structure. So the crystal has a lower form."]}, "run_times": {"this_property": ["Our DFT code, r²SCAN single point, 46 runs (spin-polarised): from 14 s (12 atoms, 432 k-points) to 2.0 min (24 atoms, 216 k-points) on 16 vCPUs, summing to 51 min.", "phonopy, phonon spectrum and thermal properties from given force constants (12 atoms): 2 s on 4 vCPUs (Intel Xeon).", "phonopy, phonon density of states from given force constants (12 atoms): 1 s on 4 vCPUs (Intel Xeon).", "Together these used 14 vCPU-hours."]}}